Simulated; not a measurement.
{"formula": "CoGa", "space_group": "C2/m", "property": "orbital make-up of the electronic states", "method": {"name": "r²SCAN, with Löwdin's projections of the states", "program": "our DFT code", "known_error": "In our tests on 61 crystals, our DFT code and VASP agreed within 0.05 eV on a centre and 1 point on a share nine times in ten, but another choice of orbitals often changes a share by 10 to 60% of itself, and typically moves a centre by 0.1 eV, or by 0.3 for an early metal's d and 0.7 for a metal's p."}, "notes": ["Our DFT code projects the states on free atoms' orbitals, made orthogonal by Löwdin's method, and our own script averages over energy, so counts and shares are approximate.", "A shell's centre is the mean energy of the middle 80% of its filled states, over all its element's atoms, and its marks are the means around their 10% and 90% points. Its count includes its share of the bonds, so a formally empty shell has one too.", "Energies are from the Fermi level, and states are counted down to −12 eV, or −17 for Ga 4s and Ga 4p. A shell may have gaps between its marks, so its centre is a mean and needn't be a level. Weight in a distant band can pull a mark far out, and the centre too.", "Densities of states are of both spins, and are converged to about 5%, except beside narrow peaks and in dips. Those at the Fermi level are averaged over about 0.1 eV, so beside a steep edge they take in its tail.", "The rest of the states lies in shells that aren't named, such as most elements' outer s, or in no orbital, as between the atoms. Most metals' empty p shells aren't projected on, so their neighbours' counts and shares take in part of that weight.", "The remaining notes are on the crystal's structure and ground state.", "r²SCAN puts the magnetic metals Cr, Fe and Co too low in energy beside many of their compounds, so one that has been made can seem unstable, most of all where that element is among its competing phases.", "r²SCAN can give a metal moments that are too large, or that the real one lacks, and can choose the wrong order."], "structure": {"cell": {"a": 16.642, "b": 2.931, "c": 3.994, "beta": 100.94}, "sites": [["Co", "4i", 0.0594, 0, 0.2909], ["Co", "4i", 0.1887, 0, 0.8875], ["Ga", "4i", 0.3195, 0, 0.6171], ["Ga", "4i", 0.4374, 0, 0.206]], "relaxed_in": "r²SCAN", "starting_structure": "a calculated one from the Alexandria database"}, "values": {"filled_shells": {"Co 3d": {"electrons_per_atom": 7.9, "centre_eV": -2.07, "lower_mark_eV": -4.1, "upper_mark_eV": -0.8}, "Ga 4s": {"electrons_per_atom": 1.1, "centre_eV": -7.69, "lower_mark_eV": -11.0, "upper_mark_eV": -3.6}, "Ga 4p": {"electrons_per_atom": 2.4, "centre_eV": -4.67, "lower_mark_eV": -9.3, "upper_mark_eV": -1.4}}, "states_at_the_fermi_level_per_eV_per_atom": 0.38, "mean_states_per_eV_per_atom_in_ranges_from_the_fermi_level": {"−1.5 to 0 eV": 1.02, "−0.3 to 0 eV": 0.39, "0 to 0.3 eV": 0.38, "0 to 1.5 eV": 0.5}, "shares_at_the_fermi_level_percent": {"Co 3d": 75, "Ga 4p": 16, "Ga 4s": 3, "the rest": 5}, "states_at_the_fermi_level_per_eV_per_atom_of_its_element": {"Co 3d": 0.57, "Ga 4s": 0.023, "Ga 4p": 0.12}}, "ground_state": {"method": "r²SCAN", "program": "our DFT code", "energy_above_hull_meV_per_atom": 53, "magnetic_order": "antiferromagnetic"}, "notes_on_the_results": {"notes": ["Within 1.5 eV of the Fermi level the density of states, per eV and atom and averaged over about 0.1 eV, is highest (1.77) at −1.45 eV. Within 1.5 eV of the Fermi level it is lowest (0.33) at the upper end of that range.", "The remaining notes are on the crystal's structure and ground state.", "The crystal lies 53 meV per atom above another structure of this formula, a measured one (COD 1540151) in space group Pm-3m."]}, "run_times": {"this_property": ["Our DFT code, r²SCAN single point with density of states (16 atoms, 720 k-points, 4,761-point k-mesh for the density of states, spin-polarised): 3.9 min on 16 vCPUs (AMD EPYC)."]}}